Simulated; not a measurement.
{"material": "amorphous Ta₁O₁.₈₂N₀.₄₅ on Si", "family": "amorphous insulators on silicon, germanium and other cubic channels", "design": {"channel": "Si", "host": "Ta", "guest": null, "share": 0.1, "nitrogen": 0.2}, "what": "one periodic stack of amorphous Ta₁O₁.₈₂N₀.₄₅ and Si(001), with two interfaces", "formula": "Ta34N18O74Si88", "method": "A stack is periodic, with two abrupt interfaces on Si(001), and has no native oxide, interlayer, hydrogen or fixed charge. The insulator has just enough extra anions to take the electrons of the faces' cut bonds. The insulator was melted and quenched between the faces by the learned potential PET-MAD, with every mass set to 25 u, under restraints that keep the channel whole, its back bonds free of anions, the anions apart and the film unpolarised. Then r²SCAN relaxed it for up to about eight steps at one k-point, with the channel's inner planes held, and lined up the two sides by the potentials at their atoms. The insulator's edges are medians over 6 cells of the glass alone, which PET-MAD quenched and r²SCAN relaxed. They are from PBE0 with 1/ε∞ of exact exchange, in one snapshot of PET-MAD's zero-point and 300 K vibrations. The channel's edges are HSE06's at r²SCAN's lattice, with the valence edge raised as spin–orbit coupling raises r²SCAN's. The code is our DFT code, but for the channel's lattice and spin–orbit shift and the glass's ε∞, which are VASP's.", "check_against_measurements": {"summary": "This method failed its check, against internal photoemission from one group on 12 channels and photoemission from seven groups on silicon. Between channels, a change in the insulator's conduction edge over the channel's valence edge was 0.68 eV off (root mean square), where 0.5 was allowed and predicting no change gives 0.70. A change of insulator was 0.69 eV off for electrons, against 0.64, and 0.87 for holes, against 0.92. Without silica, both were about twice as far off as predicting no change. Against internal photoemission, the conduction edges of insulators other than silica lay 0.5 eV too low on silicon, on average, and 0.5 eV too high on germanium. Barriers for holes were 0.7 eV too high on average, and Al₂O₃'s and HfO₂'s on silicon 0.9 to 2.3 eV too high. Nine of the alloy channels weren't compared, SiGe among them. The channel's gap, which the barrier for electrons subtracts, is unchecked, as are the density, the permittivity and the bonds.", "properties": {}}, "caveats": ["The potential feels no long-range field, and it sets where the ions near the interface end up, and so the interface's dipole. Melting eight pairs again in r²SCAN moved their mean barriers by up to 0.7 eV, and the standard errors leave that out.", "A stack has a gap if r²SCAN gives it over 0.3 eV at its one k-point. The others are averaged in, and the mean is unsound if they are the majority.", "By our own rule, a cell is partly crystallised if its cations' strongest Bragg peak is over half a perfect crystal's. Glassy ones have 0.15 to 0.4 of it, and some lie between.", "The hybrid's gaps of these glasses can miss those of real films by about 2 eV either way. Silica's is 9.9 eV against a measured 8.9 (Afanas'ev and Stesmans, 2000)."], "against_photoemission": "This very pair wasn't compared. In the check's Ta₂O₅ on Si, the barrier for holes is 0.53 eV above one group's measured value. Nitrogen moves the valence edge, and this design may miss by another amount.", "this_stack": {"electron_barrier_ev": 0.642, "hole_barrier_ev": 2.413, "r2scan_gap_at_one_k_point_ev": 1.052}, "mean_of_all_stacks": {"electron_barrier_ev": 0.423, "hole_barrier_ev": 2.636, "percent_with_a_gap": 70.0}, "partly_crystallised": false, "strongest_bragg_peak_of_the_cations": 0.261, "mean_atom_of_the_channel_faces": {"bonds_to_insulator_anions": 2.0, "bonds_to_insulator_cations": 0.0, "bonds_along_the_face": 0.0, "share_with_under_four_bonds": 0.0}, "largest_force_left_ev_angstrom": 0.113, "quench_ps": 13.8, "structure_from_learned_potential": {"lattice_angstrom": [[10.88, 0.0, 0.0], [0.0, 10.88, 0.0], [0.0, 0.0, 32.185]], "sites_fractional": [["Si", 0.9566, 0.9913, 0.4228], ["Si", 0.2717, 0.2817, 0.4153], ["Si", 0.0268, 0.5013, 0.421], ["Si", 0.2185, 0.7196, 0.4275], ["Si", 0.5081, 0.0213, 0.4267], ["Si", 0.7191, 0.2263, 0.4245], ["Si", 0.4731, 0.4808, 0.4153], ["Si", 0.7686, 0.7691, 0.4293], ["Si", 0.1294, 0.38, 0.373], ["Si", 0.3756, 0.1238, 0.3803], ["Si", 0.1173, 0.8772, 0.3871], ["Si", 0.3646, 0.6309, 0.3797], ["Si", 0.6233, 0.3714, 0.3797], ["Si", 0.8596, 0.1266, 0.3782], ["Si", 0.6204, 0.8736, 0.3854], ["Si", 0.8744, 0.6224, 0.3857], ["Si", 0.9965, 0.2475, 0.3377], ["Si", 0.2453, 0.9966, 0.3407], ["Si", 0.9982, 0.7494, 0.341], ["Si", 0.2532, 0.5057, 0.3345], ["Si", 0.4992, 0.2473, 0.3372], ["Si", 0.7409, 0.9942, 0.338], ["Si", 0.4999, 0.7521, 0.3399], ["Si", 0.7515, 0.5012, 0.34], ["Si", 0.125, 0.125, 0.2958], ["Si", 0.375, 0.375, 0.2958], ["Si", 0.125, 0.625, 0.2958], ["Si", 0.375, 0.875, 0.2958], ["Si", 0.625, 0.125, 0.2958], ["Si", 0.875, 0.375, 0.2958], ["Si", 0.625, 0.625, 0.2958], ["Si", 0.875, 0.875, 0.2958], ["Si", 0.0, 0.0, 0.2535], ["Si", 0.25, 0.25, 0.2535], ["Si", 0.0, 0.5, 0.2535], ["Si", 0.25, 0.75, 0.2535], ["Si", 0.5, 0.0, 0.2535], ["Si", 0.75, 0.25, 0.2535], ["Si", 0.5, 0.5, 0.2535], ["Si", 0.75, 0.75, 0.2535], ["Si", 0.125, 0.375, 0.2113], ["Si", 0.375, 0.125, 0.2113], ["Si", 0.125, 0.875, 0.2113], ["Si", 0.375, 0.625, 0.2113], ["Si", 0.625, 0.375, 0.2113], ["Si", 0.875, 0.125, 0.2113], ["Si", 0.625, 0.875, 0.2113], ["Si", 0.875, 0.625, 0.2113], ["Si", 0.0, 0.25, 0.169], ["Si", 0.25, 0.0, 0.169], ["Si", 0.0, 0.75, 0.169], ["Si", 0.25, 0.5, 0.169], ["Si", 0.5, 0.25, 0.169], ["Si", 0.75, 0.0, 0.169], ["Si", 0.5, 0.75, 0.169], ["Si", 0.75, 0.5, 0.169], ["Si", 0.125, 0.125, 0.1268], ["Si", 0.375, 0.375, 0.1268], ["Si", 0.125, 0.625, 0.1268], ["Si", 0.375, 0.875, 0.1268], ["Si", 0.625, 0.125, 0.1268], ["Si", 0.875, 0.375, 0.1268], ["Si", 0.625, 0.625, 0.1268], ["Si", 0.875, 0.875, 0.1268], ["Si", 0.9919, 0.0053, 0.0868], ["Si", 0.2526, 0.251, 0.0826], ["Si", 0.0007, 0.4984, 0.0813], ["Si", 0.2486, 0.7511, 0.0856], ["Si", 0.5008, 0.0037, 0.0838], ["Si", 0.7487, 0.2521, 0.0827], ["Si", 0.5019, 0.5022, 0.0856], ["Si", 0.7592, 0.7415, 0.0849], ["Si", 0.1291, 0.3761, 0.0382], ["Si", 0.3837, 0.1313, 0.0383], ["Si", 0.1148, 0.8768, 0.0481], ["Si", 0.3829, 0.6345, 0.045], ["Si", 0.626, 0.3842, 0.0412], ["Si", 0.8755, 0.1263, 0.041], ["Si", 0.6371, 0.8761, 0.048], ["Si", 0.8782, 0.6215, 0.0361], ["Si", 0.0339, 0.2115, 0.9994], ["Si", 0.2344, 0.0046, 0.0077], ["Si", 0.9778, 0.7864, 0.9993], ["Si", 0.2712, 0.5062, 0.0017], ["Si", 0.4762, 0.2983, 0.9969], ["Si", 0.7634, 0.98, 0.0014], ["Si", 0.5337, 0.741, 0.0049], ["Si", 0.7265, 0.5194, 0.9935], ["N", 0.3015, 0.0585, 0.6303], ["O", 0.8002, 0.8042, 0.8059], ["N", 0.8926, 0.1646, 0.6602], ["O", 0.051, 0.7734, 0.9524], ["N", 0.5239, 0.3124, 0.5119], ["O", 0.6373, 0.6306, 0.6392], ["O", 0.9523, 0.7874, 0.6258], ["Ta", 0.9464, 0.1058, 0.7127], ["O", 0.2587, 0.8542, 0.827], ["O", 0.3226, 0.3012, 0.6803], ["O", 0.4957, 0.0396, 0.8961], ["N", 0.5133, 0.295, 0.8652], ["Ta", 0.4666, 0.9337, 0.7217], ["Ta", 0.2297, 0.7739, 0.9386], ["N", 0.2992, 0.1048, 0.8318], ["O", 0.728, 0.3935, 0.674], ["O", 0.5165, 0.9361, 0.5941], ["Ta", 0.927, 0.9612, 0.6314], ["O", 0.5425, 0.7927, 0.8789], ["O", 0.1303, 0.1369, 0.5214], ["O", 0.4232, 0.8366, 0.6713], ["O", 0.8549, 0.6992, 0.9133], ["Ta", 0.3894, 0.3823, 0.5439], ["O", 0.5187, 0.3061, 0.7397], ["O", 0.6624, 0.0143, 0.965], ["O", 0.5805, 0.0649, 0.7129], ["O", 0.3476, 0.6068, 0.8236], ["O", 0.7041, 0.644, 0.7261], ["O", 0.7737, 0.4718, 0.8535], ["O", 0.5507, 0.2791, 0.9532], ["Ta", 0.0874, 0.3877, 0.5751], ["Ta", 0.9567, 0.7224, 0.819], ["Ta", 0.6376, 0.5442, 0.6843], ["N", 0.5829, 0.1136, 0.8025], ["Ta", 0.2253, 0.1234, 0.7721], ["O", 0.2819, 0.2935, 0.771], ["O", 0.9776, 0.3154, 0.5357], ["Ta", 0.5973, 0.6091, 0.5043], ["O", 0.9837, 0.4064, 0.9042], ["O", 0.1989, 0.8067, 0.6272], ["Ta", 0.3335, 0.6393, 0.7004], ["O", 0.9942, 0.8604, 0.8591], ["Ta", 0.8221, 0.3067, 0.6344], ["O", 0.0061, 0.3934, 0.7601], ["Ta", 0.2646, 0.726, 0.7925], ["O", 0.8124, 0.1185, 0.748], ["Ta", 0.3645, 0.3787, 0.7291], ["O", 0.4531, 0.5413, 0.5319], ["O", 0.0935, 0.1484, 0.8779], ["O", 0.192, 0.2425, 0.4558], ["Ta", 0.4709, 0.1391, 0.8473], ["O", 0.6171, 0.1223, 0.4359], ["Ta", 0.9063, 0.8786, 0.9145], ["O", 0.5303, 0.1772, 0.6262], ["Ta", 0.6197, 0.0707, 0.5909], ["O", 0.9704, 0.2456, 0.9564], ["O", 0.8677, 0.8807, 0.4405], ["Ta", 0.8632, 0.5297, 0.9006], ["O", 0.1876, 0.9055, 0.9028], ["O", 0.9887, 0.6023, 0.8567], ["N", 0.8703, 0.8849, 0.9789], ["O", 0.275, 0.7634, 0.4723], ["Ta", 0.8637, 0.406, 0.8019], ["O", 0.0896, 0.5683, 0.5898], ["O", 0.9748, 0.0964, 0.4602], ["O", 0.5401, 0.5507, 0.454], ["Ta", 0.0878, 0.6736, 0.6346], ["Ta", 0.6413, 0.1819, 0.7549], ["O", 0.0197, 0.6089, 0.6881], ["Ta", 0.3798, 0.8618, 0.5068], ["O", 0.2455, 0.6002, 0.6535], ["O", 0.2172, 0.4091, 0.5334], ["O", 0.4149, 0.3959, 0.6018], ["N", 0.0443, 0.0236, 0.5974], ["O", 0.6232, 0.629, 0.9912], ["Ta", 0.1927, 0.0858, 0.5719], ["N", 0.7528, 0.4699, 0.9442], ["O", 0.9949, 0.3943, 0.4555], ["Ta", 0.6701, 0.7245, 0.7781], ["O", 0.094, 0.0247, 0.7985], ["Ta", 0.0375, 0.5577, 0.7447], ["O", 0.1398, 0.1071, 0.988], ["O", 0.7027, 0.4854, 0.5266], ["N", 0.0935, 0.7049, 0.7801], ["O", 0.3588, 0.1988, 0.5627], ["O", 0.2867, 0.8934, 0.977], ["O", 0.7677, 0.2725, 0.4708], ["Ta", 0.6843, 0.2999, 0.5233], ["O", 0.3673, 0.3982, 0.985], ["O", 0.9289, 0.284, 0.8362], ["O", 0.7383, 0.3355, 0.7729], ["N", 0.5587, 0.8424, 0.7615], ["O", 0.9472, 0.4039, 0.6177], ["Ta", 0.9435, 0.2297, 0.8971], ["O", 0.2268, 0.613, 0.9692], ["Ta", 0.4737, 0.6415, 0.8664], ["O", 0.657, 0.116, 0.5371], ["O", 0.5856, 0.6296, 0.817], ["O", 0.7642, 0.2485, 0.8979], ["N", 0.438, 0.9757, 0.4704], ["O", 0.5181, 0.7643, 0.5204], ["Ta", 0.0403, 0.2407, 0.4836], ["O", 0.1205, 0.6091, 0.4389], ["O", 0.7643, 0.9977, 0.6113], ["N", 0.4673, 0.5279, 0.7026], ["Ta", 0.1606, 0.0071, 0.8532], ["O", 0.331, 0.7764, 0.7403], ["N", 0.2407, 0.5357, 0.7371], ["Ta", 0.3482, 0.9017, 0.6168], ["O", 0.5406, 0.5202, 0.8986], ["O", 0.7429, 0.9014, 0.8965], ["Ta", 0.5885, 0.9163, 0.9207], ["O", 0.3325, 0.6959, 0.9004], ["O", 0.7186, 0.7079, 0.4725], ["Ta", 0.6255, 0.3529, 0.9063], ["O", 0.372, 0.3821, 0.4333], ["N", 0.292, 0.9305, 0.5562], ["O", 0.9196, 0.0486, 0.9123], ["N", 0.1738, 0.2652, 0.6035], ["N", 0.333, 0.0265, 0.7428], ["O", 0.5081, 0.8137, 0.961], ["N", 0.8882, 0.5845, 0.7797], ["Ta", 0.3563, 0.2368, 0.6242], ["O", 0.97, 0.9478, 0.6917], ["O", 0.0971, 0.1654, 0.7301], ["O", 0.7319, 0.276, 0.5864]]}, "structure_after_r2scan": {"lattice_angstrom": [[10.88, 0.0, 0.0], [0.0, 10.88, 0.0], [0.0, 0.0, 32.185]], "sites_fractional": [["Si", 0.9572, 0.9885, 0.4221], ["Si", 0.2727, 0.2811, 0.414], ["Si", 0.0283, 0.5005, 0.4198], ["Si", 0.2181, 0.7182, 0.4262], ["Si", 0.5102, 0.0197, 0.4251], ["Si", 0.7189, 0.2244, 0.4231], ["Si", 0.4722, 0.4799, 0.4151], ["Si", 0.7704, 0.7673, 0.4285], ["Si", 0.13, 0.3791, 0.3723], ["Si", 0.3758, 0.123, 0.38], ["Si", 0.1183, 0.8766, 0.3869], ["Si", 0.3654, 0.6307, 0.3796], ["Si", 0.6233, 0.3719, 0.3799], ["Si", 0.861, 0.1254, 0.378], ["Si", 0.622, 0.8714, 0.3853], ["Si", 0.8747, 0.6208, 0.3856], ["Si", 0.9964, 0.2468, 0.3372], ["Si", 0.2455, 0.9963, 0.3402], ["Si", 0.9984, 0.7487, 0.3408], ["Si", 0.2539, 0.5058, 0.3342], ["Si", 0.4993, 0.2475, 0.3371], ["Si", 0.7411, 0.9936, 0.3377], ["Si", 0.5003, 0.7517, 0.3394], ["Si", 0.7512, 0.5008, 0.3396], ["Si", 0.125, 0.125, 0.2958], ["Si", 0.375, 0.375, 0.2958], ["Si", 0.125, 0.625, 0.2958], ["Si", 0.375, 0.875, 0.2958], ["Si", 0.625, 0.125, 0.2958], ["Si", 0.875, 0.375, 0.2958], ["Si", 0.625, 0.625, 0.2958], ["Si", 0.875, 0.875, 0.2958], ["Si", 0.0, 0.0, 0.2535], ["Si", 0.25, 0.25, 0.2535], ["Si", 0.0, 0.5, 0.2535], ["Si", 0.25, 0.75, 0.2535], ["Si", 0.5, 0.0, 0.2535], ["Si", 0.75, 0.25, 0.2535], ["Si", 0.5, 0.5, 0.2535], ["Si", 0.75, 0.75, 0.2535], ["Si", 0.125, 0.375, 0.2113], ["Si", 0.375, 0.125, 0.2113], ["Si", 0.125, 0.875, 0.2113], ["Si", 0.375, 0.625, 0.2113], ["Si", 0.625, 0.375, 0.2113], ["Si", 0.875, 0.125, 0.2113], ["Si", 0.625, 0.875, 0.2113], ["Si", 0.875, 0.625, 0.2113], ["Si", 0.0, 0.25, 0.169], ["Si", 0.25, 0.0, 0.169], ["Si", 0.0, 0.75, 0.169], ["Si", 0.25, 0.5, 0.169], ["Si", 0.5, 0.25, 0.169], ["Si", 0.75, 0.0, 0.169], ["Si", 0.5, 0.75, 0.169], ["Si", 0.75, 0.5, 0.169], ["Si", 0.125, 0.125, 0.1268], ["Si", 0.375, 0.375, 0.1268], ["Si", 0.125, 0.625, 0.1268], ["Si", 0.375, 0.875, 0.1268], ["Si", 0.625, 0.125, 0.1268], ["Si", 0.875, 0.375, 0.1268], ["Si", 0.625, 0.625, 0.1268], ["Si", 0.875, 0.875, 0.1268], ["Si", 0.9918, 0.0045, 0.0868], ["Si", 0.253, 0.2507, 0.0822], ["Si", 0.0022, 0.4958, 0.0814], ["Si", 0.2518, 0.7485, 0.0863], ["Si", 0.502, 0.0028, 0.0836], ["Si", 0.7498, 0.2501, 0.0826], ["Si", 0.5038, 0.5003, 0.086], ["Si", 0.7598, 0.7406, 0.0843], ["Si", 0.1272, 0.3726, 0.0368], ["Si", 0.3877, 0.1337, 0.0382], ["Si", 0.1219, 0.878, 0.0499], ["Si", 0.383, 0.63, 0.0452], ["Si", 0.6272, 0.3827, 0.0414], ["Si", 0.8724, 0.121, 0.0398], ["Si", 0.6325, 0.8704, 0.0465], ["Si", 0.8839, 0.6209, 0.0357], ["Si", 0.0331, 0.2039, 0.999], ["Si", 0.2392, 0.006, 0.0094], ["Si", 0.9936, 0.7848, 0.0011], ["Si", 0.2727, 0.502, 0.0022], ["Si", 0.4796, 0.299, 0.9962], ["Si", 0.7653, 0.9682, 0.0008], ["Si", 0.5302, 0.7328, 0.0034], ["Si", 0.7279, 0.518, 0.9948], ["N", 0.3065, 0.0564, 0.6301], ["O", 0.8028, 0.8046, 0.8063], ["N", 0.899, 0.1669, 0.6578], ["O", 0.0714, 0.7854, 0.9541], ["N", 0.5244, 0.3099, 0.5099], ["O", 0.6464, 0.6183, 0.6276], ["O", 0.9562, 0.7811, 0.6195], ["Ta", 0.948, 0.1012, 0.7095], ["O", 0.2568, 0.8309, 0.8209], ["O", 0.3251, 0.3037, 0.6797], ["O", 0.5184, 0.0279, 0.8919], ["N", 0.5153, 0.2857, 0.8637], ["Ta", 0.4731, 0.9302, 0.7207], ["Ta", 0.2515, 0.7704, 0.9399], ["N", 0.3077, 0.0955, 0.8301], ["O", 0.7399, 0.3958, 0.6733], ["O", 0.5214, 0.9346, 0.5951], ["Ta", 0.9316, 0.9526, 0.6278], ["O", 0.5371, 0.7862, 0.874], ["O", 0.1345, 0.1367, 0.5209], ["O", 0.4272, 0.825, 0.6706], ["O", 0.9046, 0.6673, 0.9168], ["Ta", 0.3932, 0.3796, 0.5431], ["O", 0.5255, 0.3136, 0.7401], ["O", 0.667, 0.992, 0.9623], ["O", 0.5795, 0.0671, 0.7106], ["O", 0.3505, 0.5881, 0.8215], ["O", 0.6907, 0.6616, 0.7154], ["O", 0.7583, 0.4432, 0.8599], ["O", 0.5511, 0.2778, 0.952], ["Ta", 0.0928, 0.3849, 0.5734], ["Ta", 0.949, 0.7169, 0.8194], ["Ta", 0.6429, 0.5468, 0.6759], ["N", 0.5883, 0.1104, 0.7993], ["Ta", 0.2285, 0.1198, 0.7697], ["O", 0.2875, 0.2887, 0.7683], ["O", 0.981, 0.3133, 0.5346], ["Ta", 0.6004, 0.607, 0.5039], ["O", 0.9886, 0.3838, 0.9031], ["O", 0.2002, 0.8077, 0.6279], ["Ta", 0.3511, 0.6442, 0.6954], ["O", 0.0062, 0.8276, 0.8611], ["Ta", 0.8258, 0.3075, 0.6322], ["O", 0.0075, 0.4102, 0.7682], ["Ta", 0.2653, 0.698, 0.7869], ["O", 0.8123, 0.1164, 0.7437], ["Ta", 0.3695, 0.3849, 0.7281], ["O", 0.4561, 0.5385, 0.5326], ["O", 0.0913, 0.1208, 0.8765], ["O", 0.1924, 0.236, 0.4539], ["Ta", 0.481, 0.1293, 0.8453], ["O", 0.6182, 0.1204, 0.4356], ["Ta", 0.914, 0.8552, 0.918], ["O", 0.534, 0.1774, 0.6258], ["Ta", 0.6237, 0.0704, 0.5904], ["O", 0.9689, 0.2185, 0.9541], ["O", 0.8681, 0.8791, 0.4406], ["Ta", 0.8694, 0.5048, 0.9039], ["O", 0.2175, 0.8923, 0.8993], ["O", 0.9449, 0.561, 0.8437], ["N", 0.8791, 0.8753, 0.9799], ["O", 0.2753, 0.7618, 0.4713], ["Ta", 0.865, 0.4017, 0.808], ["O", 0.1008, 0.5641, 0.5873], ["O", 0.9765, 0.093, 0.4599], ["O", 0.538, 0.5488, 0.4544], ["Ta", 0.092, 0.6702, 0.6323], ["Ta", 0.6445, 0.1851, 0.7525], ["O", 0.0195, 0.6104, 0.6842], ["Ta", 0.3817, 0.8588, 0.5051], ["O", 0.2487, 0.599, 0.6527], ["O", 0.221, 0.4024, 0.531], ["O", 0.4216, 0.3918, 0.601], ["N", 0.0499, 0.0219, 0.5955], ["O", 0.6273, 0.629, 0.9877], ["Ta", 0.1983, 0.0848, 0.5705], ["N", 0.7576, 0.4565, 0.947], ["O", 0.9975, 0.3928, 0.4546], ["Ta", 0.681, 0.7179, 0.7736], ["O", 0.1043, 0.0123, 0.7967], ["Ta", 0.0067, 0.5666, 0.743], ["O", 0.1418, 0.1027, 0.9882], ["O", 0.7039, 0.4804, 0.5259], ["N", 0.0837, 0.6898, 0.7799], ["O", 0.3616, 0.1965, 0.5625], ["O", 0.293, 0.8982, 0.9779], ["O", 0.769, 0.2699, 0.4697], ["Ta", 0.6852, 0.2966, 0.5218], ["O", 0.3703, 0.3982, 0.984], ["O", 0.9253, 0.2674, 0.8356], ["O", 0.7468, 0.3309, 0.7755], ["N", 0.5744, 0.8462, 0.7589], ["O", 0.9515, 0.4031, 0.615], ["Ta", 0.9424, 0.2021, 0.896], ["O", 0.2301, 0.6108, 0.9696], ["Ta", 0.474, 0.6301, 0.8633], ["O", 0.6538, 0.1132, 0.5362], ["O", 0.5896, 0.6282, 0.8118], ["O", 0.7642, 0.2295, 0.8984], ["N", 0.4391, 0.9722, 0.4689], ["O", 0.5197, 0.7622, 0.5192], ["Ta", 0.0422, 0.2387, 0.4821], ["O", 0.1212, 0.6075, 0.4384], ["O", 0.7698, 0.9958, 0.6093], ["N", 0.4738, 0.5212, 0.6933], ["Ta", 0.1788, 0.9906, 0.8498], ["O", 0.3445, 0.7727, 0.7407], ["N", 0.268, 0.5435, 0.7372], ["Ta", 0.3513, 0.9002, 0.6153], ["O", 0.5484, 0.5137, 0.8957], ["O", 0.7469, 0.8387, 0.9035], ["Ta", 0.5904, 0.8944, 0.9191], ["O", 0.3388, 0.6755, 0.8997], ["O", 0.7211, 0.7039, 0.4716], ["Ta", 0.6301, 0.3441, 0.9034], ["O", 0.3708, 0.3817, 0.4331], ["N", 0.2963, 0.9284, 0.5561], ["O", 0.9062, 0.0221, 0.9062], ["N", 0.1782, 0.2636, 0.6033], ["N", 0.3384, 0.0241, 0.7417], ["O", 0.4918, 0.7972, 0.9575], ["N", 0.8572, 0.6, 0.7685], ["Ta", 0.3597, 0.237, 0.6246], ["O", 0.9684, 0.9425, 0.6877], ["O", 0.0969, 0.1609, 0.7292], ["O", 0.7335, 0.2705, 0.5849]]}, "definitions": "The barrier for holes is the channel's valence edge less the insulator's, and that for electrons is the insulator's conduction edge less the channel's. By our own rule, the glass's valence edge passes over one filled level for every 20 anions, which in oxides usually puts it 0.2 to 0.7 eV under the highest, and with nitrogen can put it further. Its conduction edge passes over up to as many empty levels that are spread over fewer than ten atoms.", "run_times": ["r²SCAN and HSE06 on the channel's crystal in our DFT code (8 atoms): 26 s on 16 vCPUs (Intel Xeon).", "melt, quench and vibrations of the glass with PET-MAD, 6 runs (98 atoms): 875 to 1,927 s each on 4 vCPUs (AMD EPYC, Intel Xeon).", "r²SCAN relaxation of the glass in our DFT code, 6 runs (98 atoms): 231 to 606 s each on 16 vCPUs (AMD EPYC, Intel Xeon).", "levels of the glass in our DFT code, once with HSE06 and twice with dielectric-dependent PBE0, 6 runs (98 atoms): 158 to 317 s each on 16 vCPUs (AMD EPYC).", "melt and quench of the insulator on the channel with PET-MAD, 10 runs (214 atoms): 922 to 1,298 s each on 16 vCPUs (AMD EPYC).", "r²SCAN relaxation of the stack in our DFT code, 10 runs (214 atoms): 114 to 263 s each on 16 vCPUs (AMD EPYC, Intel Xeon)."]}